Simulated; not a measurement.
{"fragment": "CH3CH(CH3)NCC", "formula": "C5H7N", "face": "CoSi₂(110)", "about": "Part of a network of reactions for the thermal atomic layer deposition of CoSi2 on itself. The slab was cut from the crystal at rev-vdW-DF2's lattice (a = 5.349 Å), and is 7.6 Å thick, with its lowest 60% of atoms held and Co and Si outermost. In rev-vdW-DF2 its surface energy is 16% above that of the lowest face that was tried, (111), at chemical potentials midway between those of the film's equilibria with its two neighbouring solids. In rev-vdW-DF2's tests of this slab with Cl, CO and an adatom, a finer k-mesh than the energies' moved an energy of adsorption by up to 0.03 eV (1.8%), a wider cell (where the site was the same) by 0.02 eV (1.3%), and more held layers by 0.03 eV (1.8%), where the percentages are of those energies' mean size.", "method": "Plane-wave PAW DFT. rev-vdW-DF2 made the structures and vibrations, from starts that learned potentials proposed, and r²SCAN+rVV10, optB88-vdW and RPBE are single points on those structures. optB88-vdW is close kin to rev-vdW-DF2, so their agreement shows little, and RPBE has no dispersion, so it binds large fragments too weakly. A star marks what is adsorbed. Each fragment is alone in its cell on a clean face, where a film that grows is crowded and rough. Energies are electronic, with no zero-point energy unless they say so. The slab is Co30Si60, with its lowest 54 atoms held, in a cell of 1.21 nm² by 25 Å, with a dipole correction. Its k-mesh is 2×2 shifted for structures and 3×3 shifted for energies, which are extrapolated from a Gaussian smearing of 0.2 eV. Each energy had a search for lower electronic states. rev-vdW-DF2's also tested for a magnet, and the other methods have spin only where it found one. Free molecules and solids were relaxed in rev-vdW-DF2 too, in cells and meshes of their own, and each method has one cutoff for them and the slab. Atoms count as bonded within 1.22 times the sum of their covalent radii plus 0.1 Å, and hollows of different stacking aren't told apart. Wavenumbers are with the slab held still, so by the reduced mass the stretch of a bond to one of its atoms is too low, by up to about half where that atom is much the lighter.", "search": "The learned potential PET-MAD relaxed 112 starts, which were made by docking it at random sites. It then tried 96 changes to the lowest. Another learned potential relaxed 144 more starts. DFT relaxed 5 of the proposed structures.", "known_errors": ["Against 9 binding energies of H, O and small molecules on Ru, Rh and Ir, derived from measurements, the mean absolute error was 0.33 eV (29% of the mean size) in rev-vdW-DF2, 0.49 (43%) in r²SCAN+rVV10, 0.33 (29%) in optB88-vdW and 0.29 (25%) in RPBE. In rev-vdW-DF2, all of them were too strong. RPBE's error is mostly that of NH₃ and two alkanes, which it binds too weakly or not at all. In rev-vdW-DF2, 7 differences between them of over 0.2 eV (0.61 on average) were 25% off, and 100% had the right sign. So rev-vdW-DF2 missed our pass mark (0.2 eV and 25%, with differences under 50% off and 85% right in sign). Trends between faces are barely tested. No measured case had a halogen, a precursor or a large ligand, or was on Mo or a compound.", "A random 75 early fragments were searched again, about three times as hard and from another seed. In rev-vdW-DF2 that found a state over 0.1 eV lower (3% of a mean formation energy) in 6 of them, by at most 0.8 eV. The larger ones among them had had about 50 to 65 starts on PET-MAD, where later ones have 112."], "formation_energy_eV": {"reaction": "5 CH4(g) + NH3(g) → CH3CH(CH3)NCC* + 8 H2(g)", "rev-vdW-DF2": 5.17, "r²SCAN+rVV10": 5.78, "optB88-vdW": 5.05, "RPBE": 7.21, "range": "2.16 eV, 37% of their mean size (0.73 eV without RPBE)", "signs": "agree"}, "in_rev-vdW-DF2": {"bonded": "C to 2 Si; C to 1 Si; N to 1 Co and 1 Si", "bonds_to_the_slab_Å": {"C1–Si(s)": [1.87, 1.91], "C2–Si(s)": [1.97], "N3–Si(s)": [1.79], "N3–Co(s)": [2.12]}, "own_bonds_Å": {"C1–C2": 1.37, "C2–N3": 1.47, "N3–C4": 1.5, "C4–C6": 1.53, "C4–C10": 1.52}, "bader_charge_e": -2.58, "bader_charges_e": {"C1": -1.3, "C2": -0.33, "N3": -1.33, "C4": 0.32, "C6": 0.02, "C10": 0.02}, "work_function_eV": {"clean": 5.09, "with_it": 4.62}, "d_band_centre_of_the_bonded_atoms_when_clean_eV": -1.17, "largest_move_of_a_slab_atom_Å": 0.5, "poses_and_their_eV_above_it_on_the_structures_mesh": [["C to 2 Si; C to 1 Si; N to 1 Co and 1 Si", 0.0], ["C to 1 Co and 1 Si; C to 1 Si; N to 1 Co and 1 Si", 0.03], ["C to 1 Co and 2 Si; C to 1 Si; N to 1 Co and 1 Si", 0.07], ["C to 1 Co and 1 Si; C to 1 Si; N to 1 Co and 1 Si", 0.18], ["C to 1 Co and 1 Si; N to 1 Co and 1 Si", 0.22]], "structure_Å": "C1 0.00 0.00 0.90; C2 0.39 -1.30 1.08; N3 -0.65 -2.32 1.27; C4 -0.91 -2.76 2.68; H5 -1.60 -3.62 2.57; C6 0.38 -3.25 3.34; H7 1.09 -2.42 3.47; H8 0.86 -4.03 2.73; H9 0.15 -3.67 4.33; C10 -1.60 -1.66 3.48; H11 -2.55 -1.36 3.00; H12 -0.95 -0.77 3.56; H13 -1.82 -2.02 4.49; Si(s) -1.68 0.25 0.04; Si(s) 1.06 1.20 -0.07; Si(s) 1.99 -1.98 0.16; Co(s) -2.37 -1.97 0.08; Si(s) -0.53 -3.47 -0.10"}, "run_times": ["a search for a fragment's poses with the learned potential PET-MAD (103 atoms): 946 s on 16 vCPUs (AMD EPYC).", "relaxations with a learned potential, and not DFT (103 atoms): 28 s on one shared H100.", "rev-vdW-DF2 relaxation of a slab, 6 runs (90 to 103 atoms): 25 to 395 s each on 16 vCPUs (AMD EPYC, Intel Xeon).", "rev-vdW-DF2 single point on a slab, with a search for lower electronic states, 4 runs (90 to 103 atoms): 59 to 971 s each on 16 vCPUs (AMD EPYC, Intel Xeon).", "r²SCAN+rVV10 single point on a slab, with a search for lower electronic states, 2 runs (90 to 103 atoms): 132 to 181 s each on 16 vCPUs (AMD EPYC).", "optB88-vdW single point on a slab, with a search for lower electronic states, 2 runs (90 to 103 atoms): 105 to 154 s each on 16 vCPUs (Intel Xeon).", "RPBE single point on a slab, with a search for lower electronic states, 2 runs (90 to 103 atoms): 38 to 85 s each on 16 vCPUs (AMD EPYC, Intel Xeon).", "rev-vdW-DF2 force constants of an adsorbate by finite differences in the DFT code, 3 runs (103 atoms): 459 to 1,418 s each on 16 vCPUs (Intel Xeon)."]}